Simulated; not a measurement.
{"formula": "TlRu(HF2)F4", "space_group": "P1", "property": "effective masses", "method": {"name": "r²SCAN without spin–orbit coupling or phonons, as the bare bands' conductivity masses, averaged over each edge's carriers at 300 K", "program": "The DFT code and BoltzTraP2 26.3.1"}, "notes": ["A carrier's mass is the harmonic mean over directions.", "The distance to the next band is the least at one k-point, among the states within 0.1 eV of the edge.", "Spin–orbit coupling on its heavy atoms can change the masses markedly.", "The moments are held in their order, which a real crystal may have lost at 300 K. Another order, even of nearly the same energy, can halve or double a heavy mass.", "Values are capped at 50 mₑ. A heavier mass is only rough, and the interpolation's noise can make it far too light.", "The remaining notes are on the crystal's structure and ground state.", "The magnetic orders were compared without spin–orbit coupling, which is strong on Ru, and can change which is lowest.", "r²SCAN can choose the wrong magnetic order, or give one to a crystal that really has none."], "caution": "Some of these results are doubtful; see the notes after them.", "values": {"electron_mass_mₑ": "over 50", "electron_masses_by_direction_mₑ": {"at 19° from a": "over 50", "at 19° from [10−1]": "over 50", "normal to the ac plane": "over 50"}, "electron_density_of_states_mass_mₑ": 29, "effective_density_of_conduction_states_at_300_K_per_cm3": 3.8e+21, "distance_to_the_next_conduction_band_of_its_spin_eV": 0.27, "hole_mass_mₑ": 24, "hole_masses_by_direction_mₑ": {"at 13° from the normal to the ab plane": 9.2, "at 11° from a": "over 50", "normal to the ac plane": "over 50"}, "hole_density_of_states_mass_mₑ": 15, "effective_density_of_valence_states_at_300_K_per_cm3": 1.5e+21, "distance_to_the_next_valence_band_of_its_spin_eV": 0.65}, "structure": {"cell": {"a": 5.034, "b": 5.39, "c": 5.799, "alpha": 80.77, "beta": 84.54, "gamma": 62.1}, "sites": [["Tl", "1a", 0, 0, 0], ["Ru", "1a", 0.5552, 0.6412, 0.5235], ["H", "1a", 0.5461, 0.1482, 0.5199], ["F", "1a", 0.142, 0.8609, 0.4746], ["F", "1a", 0.468, 0.4925, 0.8326], ["F", "1a", 0.5535, 0.9604, 0.6552], ["F", "1a", 0.55, 0.3243, 0.39], ["F", "1a", 0.631, 0.7946, 0.2121], ["F", "1a", 0.9624, 0.4222, 0.577]], "relaxed_in": "r²SCAN", "starting_structure": "a calculated one from the Alexandria database"}, "ground_state": {"method": "r²SCAN", "program": "dft", "energy_above_hull_meV_per_atom": 22, "magnetic_order": "antiferromagnetic"}, "notes_on_the_results": {"notes": ["Electrons: 190 mₑ at 19° from a, 460 at 19° from [10−1] and 6600 normal to the ac plane, with a harmonic mean of 390. Their density-of-states mass, with all bands and valleys, is 28.6 mₑ. At the edge's own wavevector, the next band of its spin lies 0.30 eV higher. Among the states within 0.1 eV of the edge, that vertical distance falls to about 0.27 eV.", "Holes: 9.21 mₑ at 13° from the normal to the ab plane, 61 at 11° from a and 940 normal to the ac plane, with a harmonic mean of 23.8. Their density-of-states mass, with all bands and valleys, is 15.0 mₑ. At the edge's own wavevector, the next band of its spin lies 0.68 eV lower. Among the states within 0.1 eV of the edge, that vertical distance falls to about 0.65 eV.", "The gap of these bands, 0.88 eV, is well under HSE06's, 2.66, so their edges may be other states than the real ones, or have other shapes.", "The magnetic cell is twice as large as the crystal's primitive cell. That folds the bands, so the next band can be the same one, brought from another wavevector.", "The remaining notes are on the crystal's structure and ground state.", "Without a U, the gap in r²SCAN of a compound with moments on an open d shell can be several times too narrow."], "on_the_method": {"known_error": "We have no test on magnets or on bands as narrow as its electrons' and holes', whose masses depend strongly on the functional, and whose real carriers often hop as small polarons."}}, "run_times": {"this_property": ["r²SCAN single point with band energies, 4 runs (18 atoms, 144 k-points, spin-polarised): from 56 s (bands at 109 k-points) to 3.2 min (bands at 320 k-points) on 16 vCPUs (Intel Xeon), summing to 7.9 min.", "BoltzTraP2, band interpolation and Boltzmann transport (18 atoms, 6 bands, 168 irreducible k-points): 4 s on 4 vCPUs (Intel Xeon).", "Together these used 2.1 vCPU-hours."]}}